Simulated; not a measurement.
{"fragment": "CF3C(O)CC(CF)O", "formula": "C5O2F4", "face": "Cu(111)", "about": "Part of a network of reactions for the thermal atomic layer deposition of Cu on itself. The slab was cut from the crystal at rev-vdW-DF2's lattice (a = 3.608 Å), and is 6.2 Å thick, with its lowest 50% of atoms held. In rev-vdW-DF2's tests of this slab with Cl, CO and an adatom, a finer k-mesh than the energies' moved an energy of adsorption by up to 0.02 eV (1.4%), a wider cell (where the site was the same) by 0.03 eV (2.2%), and more held layers by 0.04 eV (3.0%), where the percentages are of those energies' mean size.", "method": "Plane-wave PAW DFT. rev-vdW-DF2 made the structures and vibrations, from starts that learned potentials proposed, and r²SCAN+rVV10, optB88-vdW and RPBE are single points on those structures. optB88-vdW is close kin to rev-vdW-DF2, so their agreement shows little, and RPBE has no dispersion, so it binds large fragments too weakly. A star marks what is adsorbed. Each fragment is alone in its cell on a clean face, where a film that grows is crowded and rough. Energies are electronic, with no zero-point energy unless they say so. The slab is Cu100, with its lowest 50 atoms held, in a cell of 1.41 nm² by 25 Å, with a dipole correction. Its k-mesh is 2×2 shifted for structures and 3×3 shifted for energies, which are extrapolated from a Gaussian smearing of 0.2 eV. Each energy had a search for lower electronic states. rev-vdW-DF2's also tested for a magnet, and the other methods have spin only where it found one. Free molecules and solids were relaxed in rev-vdW-DF2 too, in cells and meshes of their own, and each method has one cutoff for them and the slab. Atoms count as bonded within 1.22 times the sum of their covalent radii plus 0.1 Å, and hollows of different stacking aren't told apart. Wavenumbers are with the slab held still, so by the reduced mass the stretch of a bond to one of its atoms is too low, by up to about half where that atom is much the lighter.", "search": "The learned potential PET-MAD relaxed 112 starts, which were made by docking it at random sites. It then tried 96 changes to the lowest. Another learned potential relaxed 144 more starts. DFT relaxed 4 of the proposed structures.", "known_errors": ["Against 9 binding energies of H, O and small molecules on Ru, Rh and Ir, derived from measurements, the mean absolute error was 0.33 eV (29% of the mean size) in rev-vdW-DF2, 0.49 (43%) in r²SCAN+rVV10, 0.33 (29%) in optB88-vdW and 0.29 (25%) in RPBE. In rev-vdW-DF2, all of them were too strong. RPBE's error is mostly that of NH₃ and two alkanes, which it binds too weakly or not at all. In rev-vdW-DF2, 7 differences between them of over 0.2 eV (0.61 on average) were 25% off, and 100% had the right sign. So rev-vdW-DF2 missed our pass mark (0.2 eV and 25%, with differences under 50% off and 85% right in sign). Trends between faces are barely tested. No measured case had a halogen, a precursor or a large ligand, or was on Mo or a compound.", "A random 75 early fragments were searched again, about three times as hard and from another seed. In rev-vdW-DF2 that found a state over 0.1 eV lower (3% of a mean formation energy) in 6 of them, by at most 0.8 eV. The larger ones among them had had about 50 to 65 starts on PET-MAD, where later ones have 112."], "first_starts_that_became_something_else_on_PET-MAD": {"cyclo[C(C(CF3)(O))C(O)CF]*": 2, "cyclo[C(CF3)CC(O)CFO]*": 1}, "formation_energy_eV": {"reaction": "2 H2O(g) + 5 CH4(g) + 4 HF(g) → CF3C(O)CC(CF)O* + 14 H2(g)", "rev-vdW-DF2": 10.93, "r²SCAN+rVV10": 11.36, "optB88-vdW": 10.65, "RPBE": 13.62, "range": "2.97 eV, 26% of their mean size (0.71 eV without RPBE)", "signs": "agree"}, "in_rev-vdW-DF2": {"bonded": "C to 2 Cu (×2); C to 1 Cu; O to 2 Cu", "bonds_to_the_slab_Å": {"C3–Cu(s)": [2.0, 2.0], "C5–Cu(s)": [1.99, 2.12], "C6–Cu(s)": [2.33], "O7–Cu(s)": [2.04, 2.11]}, "own_bonds_Å": {"O1–C2": 1.23, "C2–C3": 1.5, "C3–F4": 1.37, "C2–C5": 1.49, "C5–C6": 1.39, "C6–O7": 1.33, "C6–C8": 1.54, "C8–F9": 1.36, "C8–F10": 1.35, "C8–F11": 1.34}, "bader_charge_e": -1.38, "bader_charges_e": {"O1": -1.03, "C2": 0.98, "C3": 0.2, "F4": -0.63, "C5": -0.33, "C6": 0.62, "O7": -1.08, "C8": 1.77, "F9": -0.63, "F10": -0.63, "F11": -0.61}, "work_function_eV": {"clean": 5.04, "with_it": 5.93}, "d_band_centre_of_the_bonded_atoms_when_clean_eV": -2.45, "largest_move_of_a_slab_atom_Å": 0.16, "wavenumbers_cm-1": "32 43 56 77 113 128 153 162 205 230 272 284 309 329 383 408 453 486 559 615 658 667 734 772 912 1001 1037 1068 1116 1142 1211 1394 1602", "poses_and_their_eV_above_it_on_the_structures_mesh": [["C to 2 Cu (×2); C to 1 Cu; O to 2 Cu", 0.0], ["C to 2 Cu (×2); O to 1 Cu", 0.05], ["C to 2 Cu (×2); O to 1 Cu", 0.08]], "structure_Å": "O1 0.00 0.00 3.65; C2 0.08 -0.09 2.44; C3 0.82 0.92 1.61; F4 1.58 1.72 2.42; C5 -0.58 -1.15 1.64; C6 -0.83 -2.44 2.12; O7 -1.74 -3.25 1.61; C8 -0.07 -3.07 3.31; F9 0.08 -4.40 3.10; F10 1.16 -2.55 3.47; F11 -0.76 -2.91 4.46; Cu(s) 0.02 1.98 0.10; Cu(s) 1.47 -0.12 0.03; Cu(s) 0.18 -2.29 0.03; Cu(s) -1.35 -0.22 0.06; Cu(s) -1.23 -4.60 0.08; Cu(s) -2.65 -2.40 0.00"}, "run_times": ["a search for a fragment's poses with the learned potential PET-MAD (111 atoms): 1,102 s on 16 vCPUs (AMD EPYC).", "relaxations with a learned potential, and not DFT (111 atoms): 45 s on one shared H100.", "rev-vdW-DF2 relaxation of a slab, 5 runs (100 to 111 atoms): 52 to 561 s each on 16 vCPUs (AMD EPYC, Intel Xeon).", "rev-vdW-DF2 single point on a slab, with a search for lower electronic states, 4 runs (100 to 111 atoms): 39 to 1,469 s each on 16 vCPUs (AMD EPYC, Intel Xeon).", "r²SCAN+rVV10 single point on a slab, with a search for lower electronic states, 2 runs (100 to 111 atoms): 264 to 988 s each on 16 vCPUs (AMD EPYC, Intel Xeon).", "optB88-vdW single point on a slab, with a search for lower electronic states, 2 runs (100 to 111 atoms): 113 to 194 s each on 16 vCPUs (AMD EPYC, Intel Xeon).", "RPBE single point on a slab, with a search for lower electronic states, 2 runs (100 to 111 atoms): 88 to 118 s each on 16 vCPUs (AMD EPYC, Intel Xeon).", "rev-vdW-DF2 force constants of an adsorbate by finite differences in the DFT code, 2 runs (111 atoms): 1,048 to 1,520 s each on 16 vCPUs (AMD EPYC, Intel Xeon)."]}